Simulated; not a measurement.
{"formula": "Sr2CaSn5", "space_group": "Cmcm", "property": "optical response and colour of a metal", "method": {"name": "r²SCAN", "program": "dft", "known_error": "In our tests on 21 metals, its reflectance near 633 nm missed the measured one by 4 percentage points in the median, but by 19 to 28 in copper, TiN and AuAl₂, and in an earlier test by 38 in VN."}, "notes": ["The spectrum is that of independent particles, without local fields or spin–orbit coupling. The free electrons' damping isn't calculated, but taken as 0.1 eV. The transitions between bands are smeared by 0.1 eV, and their lifetimes, which would smooth peaks and dips, are left out.", "A reflectance is a flat surface's at normal incidence, and the colour is that of its mirror reflection in daylight. They and ε are means over polarisations. The film is free-standing and has that mean ε, and the sunlight is AM1.5G. The sphere is far smaller than the wavelength, and a value for a range is a mean over photon energy.", "The lowest plasmon is taken as the first energy at which ε₁ rises through zero with an ε₂ under 2, or under 5 if that zero is sharp. The strongest peak of energy loss can lie far higher. Over 8 eV ε₁ often grazes zero, so the plasmon can be many eV wide, and another zero could have counted. Its energy hasn't been tested against measurement."], "structure": {"cell": {"a": 10.621, "b": 8.553, "c": 10.745}, "sites": [["Sr", "8e", 0.2018, 0, 0], ["Ca", "4c", 0, 0.3486, 0.25], ["Sn", "4c", 0, 0.959, 0.25], ["Sn", "8f", 0, 0.3174, 0.5499], ["Sn", "8g", 0.1988, 0.7107, 0.25]], "relaxed_in": "r²SCAN", "starting_structure": "a calculated one from the Materials Project"}, "values": {"unscreened_plasma_energy_of_free_electrons_eV": 2.78, "least_unscreened_plasma_energy_over_polarisations_eV": 2.21, "polarisation_of_plasmon_and_onset": "along b", "lowest_plasmon_eV": 12.23, "interband_onset_eV": null, "reflectance_percent": {"450 nm": 57, "550 nm": 60, "633 nm": 56, "650 nm": 56}, "permittivity_at_633_nm": {"ε1": 3.4, "ε2": 26}, "interband_ε2": {"0.5 eV": 28, "0.75 eV": 31, "1 eV": 27, "1.25 eV": 24, "1.5 eV": 26, "2 eV": 27, "3 eV": 13, "5 eV": 6.1}, "colour_CIELAB": {"L*": 81, "a*": -3, "b*": 2, "C*": 4}, "sunlight_absorbed_by_an_opaque_piece_percent": 44, "daylight_through_a_10_nm_film_percent": 18, "width_of_hyperbolic_range_eV": 0.0, "absorption_of_a_small_sphere_in_water_um2_per_um3": {"400 to 700 nm": 14, "700 to 1350 nm": 4.4}, "mean_interband_ε2_from_800_to_2500_nm": 27}, "ground_state": {"method": "r²SCAN", "program": "dft", "energy_above_hull_meV_per_atom": 36, "magnetic_order": "none"}, "notes_on_the_results": {"notes": ["The free electrons' plasma energy is 2.78 eV (2.2 along a, 3.0 along b and 3.0 along c). The plasmon is given for light polarised along b, where the crystal conducts best. That polarisation's ε₁ first rises through zero at 0.68 eV, but with an ε₂ of 19 that is too damped to count as a plasmon. The lowest zero that is sharp, or has little loss, is the plasmon at 12.23 eV.", "For light polarised along b, the ε₂ of the transitions between bands is already over 1 at 0.3 eV, the lowest energy that is looked at, so no onset is given. A clear window, in which it stays under 1 just above the plasmon, is looked for only where the plasmon lies under 5 eV.", "At 633 nm, depending on the polarisation, it reflects 58% along a, 57% along b and 55% along c, a contrast of 3 points.", "The absorption of a small sphere of it in water has no strong, clear peak between 0.5 and 5 eV, but rises to 87 μm² per μm³ by 5 eV. The sphere's plasmon needs ε₁ near −3.5 and a small ε₂.", "From 1.64 eV to 2.18 eV, ε₁ is negative for one polarisation and positive for another, and that is the widest of several such stretches. But to count as hyperbolic it has to be larger in size than ε₂ in both, and no such range is 0.05 eV wide. Within that stretch it comes nearest at 2.12 eV, where ε is −2.1 + 26i along a, 3.6 + 32i along b and −2.3 + 21i along c."]}, "run_times": {"this_property": ["r²SCAN single point with independent-particle optics (16 atoms, 144 k-points, 72-point k-mesh for the optics, 263 bands, k·p interpolation between the k-points): 60 s on 16 vCPUs (AMD EPYC)."]}}